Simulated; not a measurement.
{"formula": "Eu(OH)At", "space_group": "Pnma", "property": "electric field gradients and quadrupole couplings", "method": {"name": "r²SCAN", "program": "dft", "known_error": "In our tests on 74 crystals, none a known magnet or with a U, 83 quadrupole couplings lay typically 10% from the measured ones, but small ones can be far off, and in four salts with nearly degenerate d orbitals Fe's Mössbauer splittings were mostly 1.6 to 3 times too large."}, "notes": ["The gradients are for atoms at rest. Vzz is the tensor's principal value of largest size. A coupling is the size of eQVzz/h, for the isotope's tabulated quadrupole moment Q (Stone, IAEA, INDC(NDS)-0833, 2021).", "Spin–orbit coupling is left out, which can move the gradients at and beside Eu and At. In our tests it moved some heavy elements' by next to nothing, and Bi's in Bi₂Se₃ by over half.", "We haven't compared a gradient at Eu with measurement, so the known error doesn't cover it.", "We haven't compared a gradient at At with measurement, so the known error doesn't cover it.", "The gradients are those of the magnetic state, whose order, uneven filling of the orbitals or slight distortion can give a site a gradient or an asymmetry that the structure's symmetry forbids. Where it makes a site's atoms differ, the largest is given. An NQR line leaves out the hyperfine field of that order, which would split it.", "Our tests had no ²H. Where water or a CH₃, NH₃ or NH₄ group turns, a measured coupling is an average, and can be far smaller.", "The remaining notes are on the crystal's structure and ground state.", "Nearly all the compounds of At from which the hull is built are copies of like elements' compounds, so a missing competing phase is likelier than usual.", "r²SCAN can make the volume of a compound of divalent Eu 5% too small. Spin–orbit coupling, left out unless a result names it, is strong in At. In our r²SCAN tests it raised four astatides' formation energies by 0.2 eV per At atom, lowered KAtF₄'s by as much, and narrowed the astatides' gaps by up to 0.9 eV.", "r²SCAN puts europium's filled 4f states too high, so the real gap may be much wider than r²SCAN's.", "The ground state's two gaps alone don't show whether spin–orbit coupling has inverted the bands.", "With spin–orbit coupling a gap in r²SCAN is usually too narrow, unless the bands are inverted, so it needn't be nearer the real one than the gap without.", "r²SCAN can choose the wrong magnetic order, or give one to a crystal that really has none."], "structure": {"cell": {"a": 7.865, "b": 4.252, "c": 10.94}, "sites": [["Eu", "4c", 0.1762, 0.25, 0.0765], ["O", "4c", 0.3718, 0.25, 0.4684], ["H", "4c", 0.2934, 0.25, 0.4004], ["At", "4c", 0.4731, 0.25, 0.8205]], "relaxed_in": "r²SCAN", "starting_structure": "a guess, made by putting other elements into another crystal's structure, with its cell estimated from like compounds, by learned potentials and a fit to DFT's volumes"}, "values": {"sites": {"Eu": {"Vzz_1e21_V_per_m2": 16.9, "asymmetry": 0.68, "isotope": "151Eu", "quadrupole_coupling_size_MHz": 368, "highest_NQR_line_MHz": 103}, "O": {"Vzz_1e21_V_per_m2": 12.6, "asymmetry": 0.0, "Vzz_axis": "towards a neighbouring H", "isotope": "17O", "quadrupole_coupling_size_MHz": 7.81, "highest_NQR_line_MHz": 2.34}, "H": {"Vzz_1e21_V_per_m2": 4.4, "asymmetry": 0.01, "isotope": "2H", "quadrupole_coupling_size_MHz": 0.304, "highest_NQR_line_MHz": 0.229}, "At": {"Vzz_1e21_V_per_m2": 7.89, "asymmetry": 0.03}}}, "ground_state": {"method": "r²SCAN", "program": "dft", "energy_above_hull_meV_per_atom": 0, "magnetic_order": "ferromagnetic"}, "notes_on_the_results": {"notes": ["Among the atoms of O, Vzz lies along 2 different directions.", "By Löwdin's projections, O's p orbital along the axis of Vzz holds 1.47 electrons, and the two across it 1.78 each on average. These counts move charge from anions to cations, so they compare only between sites with like neighbours, and to about 0.03 electron. In our tests such counts followed large changes of a gradient, but not always those of about 10%."]}, "run_times": {"this_property": ["r²SCAN single point with electric field gradients (16 atoms, 112 k-points, spin-polarised): 53 s on 16 vCPUs (Intel Xeon).", "r²SCAN single point (16 atoms, 112 k-points, spin-polarised): 88 s on 16 vCPUs (Intel Xeon).", "Together these used 38 vCPU-minutes."]}}